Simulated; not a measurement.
{"formula": "C16H14F2N2O2", "space_group": "P-1", "property": "refractive index and optical absorption", "method": {"name": "r²SCAN+rVV10 by independent particles, moved to HSE06's gap, without excitons, local fields, phonons or spin–orbit coupling", "program": "dft", "known_error": "In our tests on three crystals of molecules or rare-gas atoms the refractive index was 6 to 9% too high, partly because their relaxed cells are denser than the measured ones."}, "notes": ["Local fields, which are strong in a molecule or a molecular ion, would lower the index most along its bonds, and can halve the birefringence, though they hardly changed a carbonate's.", "The onsets rest on HSE06's gap, which is too narrow in such crystals, and leave out excitons, which lower a real edge and so take back much of that error, or reverse it. In our two tests, that gap lay 0.3 and 0.4 eV above the measured edge of absorption.", "Coordinates of k are in the reciprocal axes of the conventional cell.", "The remaining notes are on the crystal's structure and ground state.", "In a crystal of molecules, the gap in r²SCAN+rVV10 was typically 35 to 45% narrower than by G₀W₀ in our tests."], "values": {"refractive_index_at_long_wavelengths": 1.75, "electronic_permittivity": 3.05, "refractive_index_at_589_nm": 1.79, "refractive_index_at_589_nm_by_polarisation": {"at 30° from b": 1.69, "at 26° from a": 1.72, "at 30° from c": 1.94}, "birefringence_at_long_wavelengths": 0.217, "birefringence_at_589_nm": 0.246, "abbe_number": 23, "onset_of_direct_absorption_at_1_per_μm_eV": 4.72, "onset_above_band_gap_eV": 0.21, "onset_of_direct_absorption_at_10_per_μm_eV": 4.8, "direct_absorption_at_589_nm_per_μm": 0, "efficiency_of_an_ideal_solar_cell_0.5_μm_thick_by_direct_absorption_percent": 0.0}, "structure": {"cell": {"a": 4.991, "b": 11.275, "c": 12.035, "alpha": 87.4, "beta": 89.43, "gamma": 78.43}, "sites": [["C", "2i", 0.0193, 0.4743, 0.3501], ["C", "2i", 0.0157, 0.3235, 0.0778], ["C", "2i", 0.0652, 0.1523, 0.961], ["C", "2i", 0.0967, 0.5763, 0.7478], ["C", "2i", 0.1217, 0.78, 0.1134], ["C", "2i", 0.1328, 0.2031, 0.0575], ["C", "2i", 0.1753, 0.6098, 0.9961], ["C", "2i", 0.2445, 0.6613, 0.0916], ["C", "2i", 0.2391, 0.1276, 0.6255], ["C", "2i", 0.2468, 0.141, 0.2626], ["C", "2i", 0.251, 0.1141, 0.5113], ["C", "2i", 0.3308, 0.129, 0.139], ["C", "2i", 0.3885, 0.2027, 0.6749], ["C", "2i", 0.4149, 0.1762, 0.4461], ["C", "2i", 0.4328, 0.7493, 0.5048], ["C", "2i", 0.4465, 0.7363, 0.3906], ["H", "2i", 0.0207, 0.5775, 0.5749], ["H", "2i", 0.0901, 0.4324, 0.6411], ["H", "2i", 0.1142, 0.0775, 0.6756], ["H", "2i", 0.1555, 0.0591, 0.9452], ["H", "2i", 0.1381, 0.0549, 0.4726], ["H", "2i", 0.1732, 0.8209, 0.1877], ["H", "2i", 0.2386, 0.4706, 0.3431], ["H", "2i", 0.2645, 0.5169, 0.9784], ["H", "2i", 0.2891, 0.3797, 0.1872], ["H", "2i", 0.3057, 0.7025, 0.557], ["H", "2i", 0.328, 0.678, 0.353], ["H", "2i", 0.392, 0.608, 0.1493], ["H", "2i", 0.3757, 0.2132, 0.764], ["H", "2i", 0.3765, 0.8272, 0.704], ["O", "2i", 0.018, 0.1265, 0.2901], ["O", "2i", 0.3422, 0.5776, 0.7553], ["N", "2i", 0.0891, 0.3775, 0.174], ["N", "2i", 0.441, 0.1634, 0.3303], ["F", "2i", 0.3614, 0.0083, 0.1194], ["F", "2i", 0.4145, 0.8439, 0.8767]], "relaxed_in": "r²SCAN+rVV10", "starting_structure": "a measured one from the Crystallography Open Database"}, "ground_state": {"method": "r²SCAN+rVV10", "program": "dft", "energy_above_hull_meV_per_atom": 238, "magnetic_order": "none"}, "notes_on_the_results": {"notes": ["Every transition is moved up by 0.79 eV, which makes the least direct gap 4.54 eV, as in HSE06. The band gap in HSE06 is 4.52 eV, and without phonons nothing is absorbed between the two.", "The transition across r²SCAN+rVV10's least direct gap, at the zone-boundary point k = (0, 0.5, 0), is forbidden or nearly so: its Kane energy 2|p|²/m is under 0.01 eV. The first transition at that point whose mean Kane energy is 1 eV or more lies 0.30 eV higher.", "Some polarisation reaches 1 per μm at 4.68 eV, and at 4.77 eV all of them do, a spread of 0.09 eV. The first polarisation lies at 33° from c and the last at 35° from b, 87° apart.", "Up to 12 eV, the mean ε₂, smoothed by 0.1 eV, has 5 peaks, of which the lowest in energy and the most prominent are 3.2 at 5.0 eV, 3.9 at 5.4 eV, 4.0 at 6.1 eV and 0.95 at 7.7 eV."]}, "run_times": {"this_property": ["HSE06 single point with band energies (72 atoms, 12 k-points, bands at 5 k-points): 67 s on 32 vCPUs (Intel Xeon).", "r²SCAN+rVV10 single point with independent-particle optics (72 atoms, 36 k-points, 18-point k-mesh for the optics, 280 bands, k·p interpolation between the k-points): 1.7 min on 16 vCPUs (Intel Xeon).", "r²SCAN+rVV10 single point with independent-particle optics (72 atoms, 36 k-points, 1 k-point for the optics, 106 empty bands): 54 s on 16 vCPUs (Intel Xeon).", "Together these used 77 vCPU-minutes."]}}